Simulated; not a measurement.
{"formula": "Rb3MnIn3Br8", "space_group": "R-3m", "property": "Bader charges", "method": {"name": "r²SCAN+U+rVV10 (U = 1.7 eV on Mn), with Bader's analysis of the density", "program": "our DFT code", "known_error": "In our tests on over 100 crystals, our DFT code's and VASP's mean charges of an element differed by 0.01 e in the median, and by about 0.3 e at most, in perchlorates, where our DFT code's match a calculation with all the electrons."}, "notes": ["A Bader charge is not an oxidation state: in a salt it's usually smaller, and in an alloy it also counts how the atoms share the space.", "Our own script averages the atoms' charges, and gives any maximum of the density on a bond between two like atoms of a non-metal or metalloid to those atoms.", "The remaining notes are on the crystal's structure and ground state.", "In our tests on five chlorides and bromides, the gap in r²SCAN with a U was up to 1.5 eV too narrow.", "r²SCAN+U+rVV10 can choose the wrong magnetic order, or give one to a crystal that really has none."], "caution": "The crystal's structure or ground state is in some doubt; see the notes after the results.", "values": {"mean_charges_e": {"Rb": 0.84, "Mn": 1.37, "In": 0.73, "Br": -0.76}, "mean_basin_volumes_Å3": {"Rb": 28.7, "Mn": 12.8, "In": 32.7, "Br": 40.7}}, "structure": {"cell": {"a": 9.289, "c": 23.287}, "sites": [["Rb", "9d", 0.5, 0, 0.5], ["Mn", "3a", 0, 0, 0], ["In", "9e", 0.5, 0, 0], ["Br", "6c", 0, 0, 0.2529], ["Br", "18h", 0.1398, 0.8602, 0.0671]], "relaxed_in": "r²SCAN+U+rVV10 (U = 1.7 eV on Mn)", "starting_structure": "a calculated one from the Alexandria database"}, "ground_state": {"method": "r²SCAN+U+rVV10", "program": "our DFT code", "energy_above_hull_meV_per_atom": 76, "magnetic_order": "ferromagnetic", "kind_of_order_is_decided_in_this_method": false}, "notes_on_the_results": {"notes": ["The basins leave out 10% of the cell, where the density is under 0.001 electrons per bohr³.", "The remaining notes are on the crystal's structure and ground state.", "The magnetic order is undecided, since the lowest states are too close to rank with confidence. The spins lie 9.3 Å or more apart and hardly couple, so they would be paramagnetic at all but the lowest temperatures."]}, "run_times": {"this_property": ["Our DFT code, r²SCAN+U+rVV10 single point with Bader charges (15 atoms, 4×4×4 k-mesh, spin-polarised): 48 s on 16 vCPUs (Intel Xeon)."]}}